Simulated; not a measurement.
{"formula": "K3PdCl5", "space_group": "P4/mbm", "property": "relaxed structure and formation energy", "method": {"name": "r²SCAN+rVV10", "program": "dft"}, "notes": ["A learned potential took the relaxation's first steps, and DFT finished it. No distortion of lower symmetry was looked for, except any that an order of spins or orbitals brings, so the crystal may be unstable against one.", "The hull is built from a list of measured and predicted phases of these elements, in the same method. Most of those were relaxed by a learned potential and then loosely by DFT, which in a few left the potential's cell as it was.", "In our tests the cohesive energies of 22 transition metals missed by 0.4 eV per atom on average, and a compound carries its elements' errors in proportion.", "A label such as K1 counts that element's sites, in the structure's order.", "The formation energy is relative to bcc K, fcc Pd (ferromagnetic in r²SCAN+rVV10, unlike the real metal; the moments lower that metal by about 10 meV per Pd atom) and Cl₂ molecules.", "Our list of phases has no other structure of this formula, so none was compared.", "In our tests on compounds of Rh, Ir, Pd, Pt or Au with oxygen or a halogen, the gap in r²SCAN+rVV10 was typically 30 to 50% narrower than HSE06's, which may itself be too wide."], "values": {"formation_energy_eV_per_atom": -1.766, "energy_above_hull_meV_per_atom": 33, "cohesive_energy_eV_per_atom": 3.3, "band_gap_eV": 1.93, "gap_is_direct": false, "least_direct_gap_eV": 2.02, "density_g_per_cm3": 2.74, "volume_Å3_per_atom": 26.96, "magnetic_order": "none", "dimensions_of_bonding": 3, "is_polar": false, "nearest_neighbours_Å": {"Pd–Cl": 2.3, "K–Cl": 3.05}, "neighbours": {"K1": "10 Cl (8 at 3.50 and 2 at 3.69 Å)", "K2": "8 Cl (2 at 3.05, 2 at 3.07 and 4 at 3.23 Å)", "Pd": "4 Cl at 2.30 Å [PdCl₄ square]", "Cl1": "6 K (4 at 3.05 and 2 at 3.69 Å)", "Cl2": "1 Pd at 2.30 Å and 5 K (1 at 3.07, 2 at 3.23 and 2 at 3.50 Å)"}, "shortest_distances_of_other_pairs_Å": {"K–K": 3.66}, "lowest_mixture_of_other_formulas": [{"formula": "K2PdCl4", "space_group": "P4/mmm", "share_of_atoms": 0.778, "formation_energy_eV_per_atom": -1.659, "structure_is_from": "the Materials Project"}, {"formula": "KCl", "space_group": "Fm-3m", "share_of_atoms": 0.222, "formation_energy_eV_per_atom": -2.288, "structure_is_from": "the Materials Project"}], "energy_above_that_mixture_meV_per_atom": 33}, "structure": {"cell": {"a": 8.11, "c": 7.376}, "sites": [["K", "2a", 0, 0, 0], ["K", "4h", 0.1597, 0.6597, 0.5], ["Pd", "2d", 0, 0.5, 0], ["Cl", "2b", 0, 0, 0.5], ["Cl", "8k", 0.3561, 0.8561, 0.2171]], "relaxed_in": "r²SCAN+rVV10", "before_relaxation": {"source": "a calculated one from the Alexandria database", "space_group": "P4/mbm", "cell": {"a": 8.44, "c": 7.487}, "sites": [["K", "2a", 0, 0, 0], ["K", "4h", 0.1641, 0.6641, 0.5], ["Pd", "2d", 0, 0.5, 0], ["Cl", "2b", 0, 0, 0.5], ["Cl", "8k", 0.3614, 0.8614, 0.2171]]}}, "notes_on_the_results": {"notes": ["No moments survive from a start with parallel spins.", "The band gap is indirect, from Z to A. The least direct gap lies at Z."], "on_the_method": {"known_error": "On compounds with a large volume per atom in our tests, it missed measured formation enthalpies by 0.06 eV per atom and volumes by 1.7% on average. Its competing phases and elements may have used any of our builds. Put on one zero, their energies agreed within 0.13 meV per atom in nine of ten, but about one magnetic run in fifty ended in another state."}}, "run_times": {"relaxation_and_ground_state": ["The learned potential PET-MAD, first guess at the structure, which DFT may not use (18 atoms): 8 s on 4 vCPUs (AMD EPYC).", "r²SCAN+rVV10 single point (18 atoms, 3×3×3 k-mesh, spin-polarised): 22 s on 4 vCPUs (Intel Xeon).", "r²SCAN+rVV10 relaxation, 2 runs (18 atoms): 8 s (5×5×5 k-mesh, 2 steps) and 9 s (3×3×3 k-mesh, 7 steps) on 16 vCPUs (Intel Xeon).", "r²SCAN+rVV10 single point with band energies, 2 runs (18 atoms, 3×3×3 k-mesh): 8 s (bands at 36 k-points) and 9 s (bands at 25 k-points) on 16 vCPUs (Intel Xeon).", "Together these used 11 vCPU-minutes."]}}